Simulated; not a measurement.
{"formula": "Sr3Pt2Au2Ge4", "space_group": "Immm", "property": "orbital make-up of the electronic states", "method": {"name": "r²SCAN, with Löwdin's projections of the states", "program": "our DFT code", "known_error": "In our tests on 61 crystals, our DFT code and VASP agreed within 0.05 eV on a centre and 1 point on a share nine times in ten, but another choice of orbitals often changes a share by 10 to 60% of itself, and typically moves a centre by 0.1 eV, or by 0.3 for an early metal's d and 0.7 for a metal's p."}, "notes": ["Our DFT code projects the states on free atoms' orbitals, made orthogonal by Löwdin's method, and our own script averages over energy, so counts and shares are approximate.", "A shell's centre is the mean energy of the middle 80% of its filled states, over all its element's atoms, and its marks are the means around their 10% and 90% points. Its count includes its share of the bonds, so a formally empty shell has one too.", "Energies are from the Fermi level, and states are counted down to −12 eV, or −17 for Ge 4s and Ge 4p. A shell may have gaps between its marks, so its centre is a mean and needn't be a level. Weight in a distant band can pull a mark far out, and the centre too.", "Densities of states are of both spins, and are converged to about 5%, except beside narrow peaks and in dips. Those at the Fermi level are averaged over about 0.1 eV, so beside a steep edge they take in its tail.", "The rest of the states lies in shells that aren't named, such as most elements' outer s, or in no orbital, as between the atoms. Most metals' empty p shells aren't projected on, so their neighbours' counts and shares take in part of that weight.", "The empty d shell of Sr is projected on for the shares, and not for the counts.", "The d shell of Sr is wide enough to take in part of the neighbours' states, so its weight at the Fermi level can be too high.", "These states are calculated without spin–orbit coupling, which would split Au 5d and Pt 5d."], "structure": {"cell": {"a": 4.498, "b": 4.469, "c": 24.913}, "sites": [["Sr", "2a", 0, 0, 0], ["Sr", "4j", 0.5, 0, 0.3512], ["Pt", "4i", 0, 0, 0.2481], ["Au", "4j", 0.5, 0, 0.0991], ["Ge", "4i", 0, 0, 0.4504], ["Ge", "4j", 0.5, 0, 0.2029]], "relaxed_in": "r²SCAN", "starting_structure": "a calculated one from the Open Quantum Materials Database"}, "values": {"filled_shells": {"Pt 5d": {"electrons_per_atom": 9.1, "centre_eV": -3.72, "lower_mark_eV": -5.5, "upper_mark_eV": -1.8}, "Au 5d": {"electrons_per_atom": 9.7, "centre_eV": -5.1, "lower_mark_eV": -5.9, "upper_mark_eV": -4.0}, "Ge 4s": {"electrons_per_atom": 1.6, "centre_eV": -8.94, "lower_mark_eV": -10.6, "upper_mark_eV": -2.8}, "Ge 4p": {"electrons_per_atom": 3.3, "centre_eV": -3.17, "lower_mark_eV": -6.2, "upper_mark_eV": -0.6}}, "states_at_the_fermi_level_per_eV_per_atom": 0.46, "mean_states_per_eV_per_atom_in_ranges_from_the_fermi_level": {"−1.5 to 0 eV": 0.44, "−0.3 to 0 eV": 0.42, "0 to 0.3 eV": 0.46, "0 to 1.5 eV": 0.4}, "shares_at_the_fermi_level_percent": {"Ge 4p": 39, "Sr 4d": 28, "Pt 5d": 15, "Au 5d": 3, "Ge 4s": 3, "the rest": 12}, "states_at_the_fermi_level_per_eV_per_atom_of_its_element": {"Sr 4d": 0.48, "Pt 5d": 0.4, "Au 5d": 0.076, "Ge 4s": 0.033, "Ge 4p": 0.5}}, "ground_state": {"method": "r²SCAN", "program": "our DFT code", "energy_above_hull_meV_per_atom": 15, "magnetic_order": "none"}, "notes_on_the_results": {"notes": ["Within 1.5 eV of the Fermi level the density of states, per eV and atom and averaged over about 0.1 eV, is highest (0.65) at −0.95 eV. It stays above half of that from −2.33 to +1.33 eV, which reaches beyond those 1.5 eV. Within 1.5 eV of the Fermi level it is lowest (0.31) at the upper end of that range."]}, "run_times": {"this_property": ["Our DFT code, r²SCAN single point with density of states, 2 runs (11 atoms, 8×8×8 k-mesh, 15×15×15 k-mesh for the density of states): 65 to 68 s each on 16 vCPUs (AMD EPYC).", "Of these, the runs added for the analysis of the shells (methods run: r²SCAN) used 18 vCPU-minutes.", "Of these, the runs added for the analysis of the Fermi level (methods run: r²SCAN) used 17 vCPU-minutes.", "A calculation may also rest on runs that weren't added for it."]}}